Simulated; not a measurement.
{"formula": "C11H16ClNO3", "space_group": "P-1", "property": "refractive index and optical absorption", "method": {"name": "r²SCAN+rVV10 by independent particles, moved to HSE06's gap, without excitons, local fields, phonons or spin–orbit coupling", "program": "dft", "known_error": "In our tests on three crystals of molecules or rare-gas atoms the refractive index was 6 to 9% too high, partly because their relaxed cells are denser than the measured ones."}, "notes": ["Local fields, which are strong in a molecule or a molecular ion, would lower the index most along its bonds, and can halve the birefringence, though they hardly changed a carbonate's.", "The onsets rest on HSE06's gap, which is too narrow in such crystals, and leave out excitons, which lower a real edge and so take back much of that error, or reverse it. In our two tests, that gap lay 0.3 and 0.4 eV above the measured edge of absorption.", "Coordinates of k are in the reciprocal axes of the conventional cell.", "The remaining notes are on the crystal's structure and ground state.", "In a crystal of molecules, the gap in r²SCAN+rVV10 was typically 35 to 45% narrower than by G₀W₀ in our tests."], "values": {"refractive_index_at_long_wavelengths": 1.79, "electronic_permittivity": 3.2, "refractive_index_at_589_nm": 1.87, "refractive_index_at_589_nm_by_polarisation": {"along a": 1.59, "at 14° from b": 1.91, "nearly perpendicular to the ab plane": 2.06}, "birefringence_at_long_wavelengths": 0.391, "birefringence_at_589_nm": 0.473, "abbe_number": 11, "onset_of_direct_absorption_at_1_per_μm_eV": 3.05, "onset_above_band_gap_eV": 0.04, "onset_of_direct_absorption_at_10_per_μm_eV": 3.31, "direct_absorption_at_589_nm_per_μm": 0, "efficiency_of_an_ideal_solar_cell_0.5_μm_thick_by_direct_absorption_percent": 2.9}, "structure": {"cell": {"a": 6.645, "b": 9.149, "c": 10.164, "alpha": 103.77, "beta": 95.57, "gamma": 105.87}, "sites": [["C", "2i", 0.1219, 0.1618, 0.4073], ["C", "2i", 0.1764, 0.3846, 0.2973], ["C", "2i", 0.1813, 0.3342, 0.4146], ["C", "2i", 0.2111, 0.5866, 0.1638], ["C", "2i", 0.2277, 0.545, 0.2971], ["C", "2i", 0.2425, 0.4519, 0.5432], ["C", "2i", 0.2544, 0.4181, 0.6712], ["C", "2i", 0.2899, 0.661, 0.4219], ["C", "2i", 0.2961, 0.6136, 0.5442], ["C", "2i", 0.3165, 0.5375, 0.7926], ["C", "2i", 0.3665, 0.6935, 0.7876], ["H", "2i", 0.0128, 0.8726, 0.5405], ["H", "2i", 0.0771, 0.0896, 0.3005], ["H", "2i", 0.0845, 0.8795, 0.0488], ["H", "2i", 0.1232, 0.6721, 0.1657], ["H", "2i", 0.1297, 0.2969, 0.1977], ["H", "2i", 0.1305, 0.4806, 0.0801], ["H", "2i", 0.2137, 0.2964, 0.6756], ["H", "2i", 0.233, 1.0146, 0.0022], ["H", "2i", 0.253, 0.1312, 0.4562], ["H", "2i", 0.3276, 0.5111, 0.8907], ["H", "2i", 0.368, 0.6392, 0.1409], ["H", "2i", 0.3887, 0.8535, 0.3581], ["H", "2i", 0.3963, 0.8456, 0.6697], ["H", "2i", 0.4126, 0.7928, 0.8786], ["H", "2i", 0.3965, 0.0941, 0.7873], ["H", "2i", 0.3935, 0.9417, 0.174], ["O", "2i", 0.2314, 0.9223, 0.0357], ["O", "2i", 0.3403, 0.8178, 0.4386], ["O", "2i", 0.4992, 0.9514, 0.255], ["N", "2i", 0.355, 0.7266, 0.6673], ["Cl", "2i", 0.2286, 0.2064, 0.9197]], "relaxed_in": "r²SCAN+rVV10", "starting_structure": "a measured one from the Crystallography Open Database"}, "ground_state": {"method": "r²SCAN+rVV10", "program": "dft", "energy_above_hull_meV_per_atom": 119, "magnetic_order": "none"}, "notes_on_the_results": {"notes": ["Every transition is moved up by 0.75 eV, which makes the least direct gap 3.05 eV, as in HSE06. The band gap in HSE06 is 3.01 eV, and without phonons nothing is absorbed between the two.", "The transition across r²SCAN+rVV10's least direct gap, at the zone-boundary point k = (0, 0.5, −0.5), is weak: its Kane energy 2|p|²/m is 0.12 eV, as a mean over polarisations. The first transition at that point whose mean Kane energy is 1 eV or more lies 1.21 eV higher.", "Some polarisation reaches 1 per μm at 3.05 eV, and each has done so by 4.14 eV. But they don't all reach it at once until 4.41 eV.", "Up to 10 eV, the mean ε₂, smoothed by 0.1 eV, has 6 peaks, of which the lowest in energy and the most prominent are 1.4 at 3.3 eV, 5.4 at 4.3 eV, 3.7 at 5.8 eV and 1.6 at 8.4 eV.", "Sunlight (AM1.5G) offers 1.8 mA/cm² above the band gap of 3.01 eV, of which a film 500 nm thick on a mirror, with no reflection at its front, absorbs 1.2. With only the radiative loss of a perfect absorber with that gap, a film's efficiency would be 2.9%."]}, "run_times": {"this_property": ["HSE06 single point with band energies (64 atoms, 20 k-points, bands at 7 k-points): 60 s on 32 vCPUs (Intel Xeon).", "r²SCAN+rVV10 single point with independent-particle optics (64 atoms, 36 k-points, 18-point k-mesh for the optics, 235 bands, k·p interpolation between the k-points): 80 s on 16 vCPUs (Intel Xeon).", "r²SCAN+rVV10 single point with independent-particle optics (64 atoms, 36 k-points, 1 k-point for the optics, 81 empty bands): 45 s on 16 vCPUs (Intel Xeon).", "Together these used 65 vCPU-minutes."]}}